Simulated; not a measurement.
{"material": "amorphous SiO₂/largely crystalline HfO₂ with an oxide layer of 50% Ca and 50% Nb, at 3.6×10¹⁴ cations/cm²", "family": "thinner and thicker dipole layers between amorphous silica and largely crystalline hafnia", "design": {"dopant": "Ca", "codopant": "Nb", "share": 50, "cations": 4}, "added_cations_1e14_per_cm2": {"Ca": 1.81, "Nb": 1.81}, "method": "Learned potentials made this structure. NEP89 quenched the two films, and PET-MAD relaxed them, and then, with every mass set to 25 u, melted the middle of the stack at 5000 K, held it at 3200 K for 4.5 ps, cooled it to 1400 K in 9 ps and then to 100 K, and relaxed it. r²SCAN at 500 eV (PAW, Γ point, dipole correction) then relaxed it for up to 12 steps, towards 0.12 eV/Å. Atoms tagged 0 stayed where the potentials put them, and those tagged 2 moved as one body. The undoped stacks' and crystalline oxides' values were calculated beforehand in the DFT code, with the same PAW files. A threshold shift is the vacuum step of a blank, which is the same stack with a layer of HfO₂, less this stack's. The blank's layer has as many cations as this one. What HSE06 adds to the blank is taken from a blank with eight. No cell was tested for whether bonds still join the silica to the hafnia.", "check_against_measurements": "At this dose the method failed its check. With La, Al and Y, mean shifts from the blank were 0.165 V off, where predicting no shift gives 0.166, though the three came out in the measured order. From the stack with no layer, which wasn't the check's zero, they were 0.05 V off. The measured values were interpolated or scaled from other doses, and the other elements and quantities are unchecked at this one. No measured shift was compared for Ca. No measured shift was compared for Nb.", "limits": "There is no silicon channel, gate metal or fixed charge, and the layer was put at the interface by hand. The potentials have no explicit long-range electrostatics. PET-MAD's energies favour large dipoles more than r²SCAN's do, so it probably exaggerates differences between layers. The slab's free faces can set its gap. The melt's height is fixed by an assumed volume for each oxide, which the added thickness mostly repeats.", "note": "This is one small glass. Its step scatters from glass to glass by 0.6 to 1.2 V, depending on the layer, so only the mean of many is a prediction. A state's shares are as the DFT code divides it among the atoms, and another division would give other shares.", "zero_of_the_shifts": "The blank only adds HfO₂ to HfO₂, which should shift nothing, yet its vacuum step lies 0.21 ± 0.05 V from that of the stack with no layer, for an unknown cause. So the zero of these shifts is unsure by about that much, and those from the blank were mostly more negative than the measured ones.", "threshold_shift_of_all_cells_V": {"mean": -0.224, "standard_error": 0.067, "cells": 128, "mean_from_the_stack_with_no_layer": -0.011}, "r2SCAN": {"vacuum_step_hafnia_less_silica_eV": -2.216, "slab_gap_eV": 2.611, "highest_filled_state_shares": {"O": 0.94, "Si": 0.04, "Hf": 0.0, "Nb": 0.0, "Ca": 0.01}, "lowest_empty_state_shares": {"O": 0.33, "Si": 0.0, "Hf": 0.1, "Nb": 0.56, "Ca": 0.0}, "threshold_shift_V": 0.987, "largest_force_left_eV_per_angstrom": 0.804, "dopants": {"Ca": {"effective_coordination_number": 4.19, "oxygen_bond_angstrom": 2.319, "share_of_its_oxygens_on_Si": 0.78, "share_of_its_oxygens_on_Hf": 0.33}, "Nb": {"effective_coordination_number": 4.85, "oxygen_bond_angstrom": 1.93, "share_of_its_oxygens_on_Si": 0.1, "share_of_its_oxygens_on_Hf": 0.9}}, "Si_O_Si_bridges": 41, "oxygens_on_one_Si": 14, "O_O_bonds": 0}, "structure_from_the_learned_potentials": {"cell_angstrom": [10.5, 10.5, 28.0], "elements": "O Si Si O O O Si O O O O Si O Si Si O Si Si O O O Si Si O O O O O O O O O Si O O O Si Si O O O Si O O O O Si O Si O Si O O O O Si O O Si Si O O Si Si O O Si O Si O O O Hf O O Hf O O Hf O O O Hf Hf Hf O O Hf O O Hf O O Hf O O O Hf O O O O O O Hf Hf O O O O O O O O O O O Hf Hf O O O O O O Hf Hf O O Hf O O Hf Hf Hf O O O O Hf O Hf Hf Hf O Nb Nb Ca O O Ca O O O O", "tags": "11011110011110101111101110110111100101000000001100000110011111001001000012212211222112212211122211111112211121121222122111212212221122222111122111111111111", "positions_angstrom": [[3.324, 3.459, 11.191], [1.616, 7.986, 9.485], [0.545, 3.571, 8.894], [1.41, 2.434, 9.584], [0.038, 4.641, 10.016], [7.919, 3.148, 12.021], [7.502, 2.591, 10.563], [4.433, 6.752, 5.307], [5.133, 9.379, 5.803], [8.333, 9.6, 10.536], [4.793, 5.348, 9.495], [9.924, 6.037, 10.613], [9.684, 1.631, 16.831], [8.955, 9.348, 6.944], [5.178, 8.617, 11.615], [5.259, 4.156, 5.363], [0.085, 9.01, 13.914], [8.037, 9.536, 12.157], [1.288, 9.603, 12.927], [3.754, 1.39, 9.46], [9.451, 5.792, 12.11], [8.358, 6.497, 8.197], [1.508, 10.201, 11.398], [7.499, 0.578, 15.662], [6.201, 1.662, 10.285], [4.256, 7.725, 7.744], [8.664, 6.52, 9.746], [2.145, 9.245, 16.758], [6.817, 6.023, 8.121], [7.677, 0.434, 12.793], [9.228, 7.435, 17.19], [9.27, 8.791, 13.012], [5.17, 0.633, 9.544], [9.848, 2.943, 7.92], [9.446, 10.3, 8.158], [4.768, 7.255, 11.015], [4.066, 5.213, 5.741], [2.766, 2.178, 10.494], [5.896, 3.523, 7.773], [5.955, 1.586, 5.848], [10.474, 4.151, 5.63], [6.244, 3.152, 6.228], [1.408, 8.662, 7.981], [2.59, 8.597, 5.74], [10.284, 9.016, 6.018], [8.441, 7.936, 7.518], [6.884, 0.002, 17.085], [0.164, 0.05, 10.586], [6.064, 0.06, 6.462], [7.864, 3.404, 6.041], [1.165, 8.214, 6.448], [2.559, 4.74, 5.294], [1.379, 4.453, 7.797], [8.722, 1.696, 9.945], [2.38, 1.021, 11.607], [1.242, 4.994, 6.245], [0.971, 6.608, 6.276], [2.554, 6.638, 9.39], [8.539, 1.888, 15.666], [9.277, 0.179, 9.758], [5.138, 9.858, 10.542], [7.167, 4.037, 9.856], [9.262, 3.897, 6.705], [3.867, 6.323, 8.534], [2.26, 9.092, 10.464], [5.434, 0.229, 7.961], [4.122, 8.143, 6.146], [0.413, 7.323, 10.346], [6.134, 4.733, 8.835], [9.126, 5.378, 7.347], [7.634, 10.082, 6.304], [3.843, 5.244, 7.34], [5.359, 2.802, 18.558], [5.548, 7.665, 20.89], [5.546, 10.388, 20.696], [3.067, 8.444, 14.493], [9.047, 7.664, 20.888], [7.299, 5.179, 22.651], [9.059, 8.511, 18.871], [5.683, 1.115, 17.421], [9.05, 10.388, 20.697], [0.296, 2.738, 22.701], [9.047, 3.886, 22.278], [9.126, 2.911, 18.439], [8.965, 4.211, 13.279], [3.796, 5.179, 22.651], [9.045, 2.414, 20.888], [3.823, 5.546, 17.01], [3.796, 7.987, 22.703], [7.297, 2.737, 22.706], [5.498, 7.863, 18.484], [2.143, 1.395, 17.116], [7.672, 5.015, 14.593], [9.048, 9.135, 22.28], [0.298, 7.987, 22.703], [0.298, 10.43, 22.654], [10.39, 10.018, 15.184], [1.986, 2.758, 18.684], [7.8, 2.997, 16.62], [6.683, 8.62, 12.33], [2.705, 4.65, 15.555], [0.228, 7.009, 19.154], [1.791, 6.428, 17.324], [0.296, 5.18, 22.651], [2.048, 3.885, 22.278], [7.152, 4.96, 16.449], [5.416, 3.977, 16.886], [3.809, 7.233, 15.804], [7.297, 10.428, 22.654], [3.836, 9.18, 18.654], [5.909, 9.216, 16.99], [9.049, 5.139, 20.694], [0.235, 1.662, 19.09], [2.048, 10.388, 20.696], [5.548, 5.139, 20.695], [5.548, 2.414, 20.891], [7.319, 7.484, 19.18], [5.548, 3.886, 22.278], [7.297, 6.55, 21.178], [4.273, 9.02, 12.96], [0.384, 9.421, 18.537], [3.993, 10.22, 15.26], [2.048, 2.413, 20.888], [8.618, 4.919, 17.906], [3.797, 2.738, 22.704], [3.797, 1.299, 21.179], [3.794, 0.052, 17.18], [7.298, 7.987, 22.705], [2.046, 5.139, 20.695], [2.047, 9.135, 22.279], [7.282, 2.41, 19.142], [3.789, 1.553, 19.042], [0.296, 6.549, 21.177], [5.548, 9.135, 22.28], [0.296, 1.299, 21.178], [2.047, 7.665, 20.887], [3.797, 10.429, 22.654], [3.517, 4.015, 18.454], [10.368, 5.474, 15.665], [0.558, 0.104, 16.95], [0.933, 7.746, 14.555], [7.296, 1.299, 21.18], [3.797, 6.55, 21.177], [2.06, 8.054, 18.51], [3.806, 6.719, 18.919], [1.51, 5.58, 14.453], [10.336, 5.891, 17.443], [3.554, 5.554, 11.502], [2.758, 6.532, 13.399], [0.673, 4.367, 13.427], [5.799, 0.09, 13.804], [9.148, 2.481, 14.361], [0.459, 4.065, 18.229], [8.088, 10.14, 18.081], [5.824, 6.375, 17.187]]}, "structure_after_r2SCAN": {"cell_angstrom": [10.5, 10.5, 28.0], "elements": "O Si Si O O O Si O O O O Si O Si Si O Si Si O O O Si Si O O O O O O O O O Si O O O Si Si O O O Si O O O O Si O Si O Si O O O O Si O O Si Si O O Si Si O O Si O Si O O O Hf O O Hf O O Hf O O O Hf Hf Hf O O Hf O O Hf O O Hf O O O Hf O O O O O O Hf Hf O O O O O O O O O O O Hf Hf O O O O O O Hf Hf O O Hf O O Hf Hf Hf O O O O Hf O Hf Hf Hf O Nb Nb Ca O O Ca O O O O", "tags": "11011110011110101111101110110111100101000000001100000110011111001001000012212211222112212211122211111112211121121222122111212212221122222111122111111111111", "positions_angstrom": [[3.406, 3.258, 11.393], [1.584, 7.9, 9.434], [0.545, 3.571, 8.894], [1.401, 2.482, 9.679], [0.015, 4.626, 10.021], [7.754, 3.096, 12.007], [7.445, 2.601, 10.508], [4.433, 6.752, 5.307], [5.133, 9.379, 5.803], [8.184, 9.642, 10.428], [4.741, 5.194, 9.48], [9.915, 6.024, 10.615], [9.288, 1.49, 16.591], [8.955, 9.348, 6.944], [5.01, 8.483, 11.251], [5.259, 4.156, 5.363], [-0.202, 8.875, 13.702], [7.67, 9.306, 11.964], [1.09, 9.49, 12.796], [3.693, 1.436, 9.408], [9.44, 5.788, 12.123], [8.358, 6.497, 8.197], [1.409, 10.126, 11.301], [7.211, 0.537, 15.309], [6.109, 1.713, 10.255], [4.256, 7.725, 7.744], [8.668, 6.518, 9.746], [1.82, 9.191, 16.412], [6.817, 6.023, 8.121], [7.007, 0.052, 12.666], [8.867, 7.257, 16.744], [8.982, 8.707, 12.808], [5.114, 0.691, 9.468], [9.848, 2.943, 7.92], [9.446, 10.3, 8.158], [4.35, 7.356, 10.37], [4.066, 5.213, 5.741], [2.746, 2.128, 10.529], [5.896, 3.523, 7.773], [5.955, 1.586, 5.848], [10.474, 4.151, 5.63], [6.244, 3.152, 6.228], [1.408, 8.662, 7.981], [2.59, 8.597, 5.74], [10.284, 9.016, 6.018], [8.441, 7.936, 7.518], [6.511, -0.082, 16.634], [0.081, 0.078, 10.554], [6.064, 0.06, 6.462], [7.864, 3.404, 6.041], [1.165, 8.214, 6.448], [2.559, 4.74, 5.294], [1.379, 4.453, 7.797], [8.663, 1.704, 9.918], [2.387, 0.883, 11.586], [1.242, 4.994, 6.245], [0.971, 6.608, 6.276], [2.393, 6.497, 9.191], [8.232, 1.808, 15.364], [9.192, 0.181, 9.725], [5.003, 9.952, 10.52], [7.21, 4.06, 9.82], [9.262, 3.897, 6.705], [3.867, 6.323, 8.534], [2.206, 9.056, 10.387], [5.434, 0.229, 7.961], [4.122, 8.143, 6.146], [0.412, 7.302, 10.39], [6.134, 4.733, 8.835], [9.126, 5.378, 7.347], [7.634, 10.082, 6.304], [3.843, 5.244, 7.34], [5.039, 2.712, 18.16], [5.207, 7.596, 20.488], [5.206, 10.319, 20.294], [2.813, 8.368, 14.104], [8.707, 7.596, 20.486], [6.959, 5.11, 22.249], [8.695, 8.356, 18.416], [5.346, 1.07, 16.995], [8.709, 10.319, 20.295], [-0.044, 2.669, 22.299], [8.707, 3.817, 21.876], [8.793, 2.843, 18.096], [8.852, 4.183, 13.21], [3.456, 5.11, 22.249], [8.705, 2.345, 20.486], [3.554, 5.484, 16.656], [3.456, 7.918, 22.301], [6.956, 2.668, 22.305], [5.15, 7.832, 18.095], [1.843, 1.348, 16.72], [7.36, 4.977, 14.293], [8.708, 9.066, 21.878], [-0.042, 7.918, 22.301], [-0.042, 10.361, 22.252], [10.068, 9.915, 14.932], [1.686, 2.684, 18.287], [7.506, 2.972, 16.263], [6.537, 8.169, 11.732], [2.518, 4.594, 15.163], [-0.119, 6.882, 18.732], [1.456, 6.333, 16.906], [-0.044, 5.111, 22.249], [1.708, 3.816, 21.876], [6.873, 4.954, 16.139], [5.139, 3.948, 16.54], [3.488, 7.207, 15.488], [6.957, 10.359, 22.252], [3.481, 9.127, 18.277], [5.449, 9.189, 16.57], [8.709, 5.07, 20.292], [-0.054, 1.581, 18.708], [1.708, 10.319, 20.294], [5.208, 5.07, 20.293], [5.208, 2.345, 20.489], [6.966, 7.349, 18.783], [5.208, 3.817, 21.876], [6.956, 6.481, 20.776], [4.142, 8.784, 12.636], [0.016, 9.306, 18.16], [3.588, 10.218, 14.776], [1.708, 2.344, 20.487], [8.332, 4.839, 17.587], [3.457, 2.669, 22.302], [3.457, 1.23, 20.777], [3.486, -0.037, 16.733], [6.958, 7.918, 22.303], [1.706, 5.07, 20.293], [1.707, 9.066, 21.877], [6.947, 2.298, 18.756], [3.464, 1.477, 18.654], [-0.044, 6.48, 20.775], [5.208, 9.066, 21.878], [-0.044, 1.23, 20.776], [1.707, 7.596, 20.485], [3.457, 10.36, 22.253], [3.21, 3.943, 18.075], [10.045, 5.228, 15.221], [0.255, 0.072, 16.647], [0.643, 7.6, 14.296], [6.956, 1.23, 20.778], [3.456, 6.481, 20.775], [1.727, 7.989, 18.103], [3.47, 6.666, 18.529], [1.27, 5.476, 14.087], [10.053, 5.766, 17.01], [3.587, 5.42, 11.391], [2.488, 6.472, 13.022], [0.599, 4.136, 13.126], [4.834, 0.532, 12.839], [9.042, 2.389, 14.165], [0.151, 3.976, 17.817], [7.635, 9.94, 17.69], [5.51, 6.354, 16.808]]}, "run_times": ["melt and quench of 2 cells with the learned potential PET-MAD, 64 runs (155 atoms): 2,238 to 5,243 s each on 4 vCPUs (AMD EPYC, Intel Xeon).", "r²SCAN relaxation, 128 runs (155 atoms): 98 to 640 s each on 16 vCPUs (AMD EPYC, Intel Xeon).", "HSE06 single point, 4 runs (155 atoms): 400 to 647 s each on 16 vCPUs (AMD EPYC)."]}